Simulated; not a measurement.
{"formula": "C28H28CuN14", "space_group": "P-1", "property": "relaxed structure and formation energy", "method": {"name": "r²SCAN+rVV10", "program": "dft", "known_error": "On molecular and organic crystals with hydrogen in our tests, none with a Hubbard U, it put 14 formation energies 0.1 eV per atom below their measured enthalpies, and made volumes 5% too small, on average. Its competing phases and elements may have used one too. Put on one zero, their energies agreed within 0.13 meV per atom in nine of ten, but about one magnetic run in fifty ended in another state."}, "notes": ["The hull is built from a list of measured and predicted phases of these elements, in the same method. Most of those were relaxed by a learned potential and then loosely by DFT, which in a few left the potential's cell as it was.", "In our tests the cohesive energies of 22 transition metals missed by 0.4 eV per atom on average, and a compound carries its elements' errors in proportion.", "The formation energy leaves out zero-point energy, which matters with so much hydrogen.", "An organic compound can lie far above the hull and still keep, since its bonds change only over high barriers.", "The groups are judged by their atoms' distances, and leave out bonds to metals.", "A label such as C1 counts that element's sites, in the structure's order.", "The formation energy is relative to fcc Cu, graphite, N₂ molecules and H₂ molecules.", "Our list of phases has no other structure of this formula, so none was compared.", "r²SCAN makes azides too stable beside N₂. In our tests without dispersion, 11 metal azides all came out below their measured formation enthalpies (Gray and Waddington, 1956, Proc. R. Soc. Lond. A 235, 106), by 0.5 to 1.1 eV for each N₃ group. So an azide can seem stable though the real one would release energy by giving off N₂.", "Without a U, the gap in r²SCAN+rVV10 of a compound with moments on an open d shell can be several times too narrow.", "r²SCAN+rVV10 can choose the wrong magnetic order, or give one to a crystal that really has none."], "caution": "Some of these results are doubtful; see the notes after them.", "structure": {"cell": {"a": 8.204, "b": 9.253, "c": 9.377, "alpha": 74.41, "beta": 89.72, "gamma": 74.95}, "sites": [["Cu", "1a", 0, 0, 0], ["C", "2i", 0.1152, 0.0582, 0.2814], ["C", "2i", 0.1308, 0.357, 0.4383], ["C", "2i", 0.1783, 0.8132, 0.2922], ["C", "2i", 0.1988, 0.9789, 0.417], ["C", "2i", 0.2125, 0.3904, 0.3082], ["C", "2i", 0.224, 0.3007, 0.5744], ["C", "2i", 0.2728, 0.7633, 0.9104], ["C", "2i", 0.3315, 0.6952, 0.5431], ["C", "2i", 0.3517, 0.9722, 0.897], ["C", "2i", 0.3871, 0.3699, 0.3123], ["C", "2i", 0.3982, 0.281, 0.5795], ["C", "2i", 0.4686, 0.4031, 0.1675], ["C", "2i", 0.4811, 0.3164, 0.4497], ["C", "2i", 0.4825, 0.8718, 0.8531], ["N", "2i", 0.0468, 0.2634, 0.936], ["N", "2i", 0.1044, 0.9533, 0.205], ["N", "2i", 0.1245, 0.357, 0.9065], ["N", "2i", 0.2003, 0.4516, 0.8741], ["N", "2i", 0.2225, 0.9031, 0.9325], ["N", "2i", 0.2368, 0.8238, 0.4222], ["N", "2i", 0.4301, 0.7404, 0.8618], ["H", "2i", 0.0052, 0.6253, 0.568], ["H", "2i", 0.064, 0.1815, 0.2328], ["H", "2i", 0.1407, 0.4322, 0.2015], ["H", "2i", 0.1616, 0.2723, 0.6765], ["H", "2i", 0.1885, 0.7046, 0.2659], ["H", "2i", 0.2007, 0.6783, 0.927], ["H", "2i", 0.2339, 0.0174, 0.5083], ["H", "2i", 0.2755, 0.7081, 0.646], ["H", "2i", 0.3111, 0.5883, 0.5269], ["H", "2i", 0.3416, 0.0875, 0.9068], ["H", "2i", 0.3695, 0.4585, 0.0777], ["H", "2i", 0.3945, 0.1188, 0.1823], ["H", "2i", 0.447, 0.5222, 0.8363], ["H", "2i", 0.47, 0.2389, 0.6863]], "relaxed_in": "r²SCAN+rVV10", "before_relaxation": {"source": "a measured one from the Crystallography Open Database", "space_group": "P1", "cell": {"a": 8.308, "b": 9.386, "c": 9.491, "alpha": 104.36, "beta": 90.67, "gamma": 104.58}, "sites": [["Cu", "1a", 0, 0, 0], ["C", "1a", 0.1228, 0.942, 0.2802], ["C", "1a", 0.1463, 0.6362, 0.4343], ["C", "1a", 0.1744, 0.1802, 0.2924], ["C", "1a", 0.199, 0.0186, 0.4115], ["C", "1a", 0.2249, 0.6054, 0.3071], ["C", "1a", 0.2398, 0.6911, 0.5651], ["C", "1a", 0.2732, 0.2361, 0.9058], ["C", "1a", 0.3236, 0.299, 0.5373], ["C", "1a", 0.3434, 0.0345, 0.8975], ["C", "1a", 0.3964, 0.63, 0.3121], ["C", "1a", 0.4019, 0.7115, 0.5731], ["C", "1a", 0.4694, 0.1268, 0.8521], ["C", "1a", 0.4826, 0.5978, 0.1736], ["C", "1a", 0.488, 0.6817, 0.4493], ["C", "1a", 0.5049, 0.313, 0.5501], ["C", "1a", 0.5146, 0.3974, 0.8287], ["C", "1a", 0.5284, 0.8676, 0.1513], ["C", "1a", 0.5895, 0.2814, 0.4234], ["C", "1a", 0.5952, 0.3676, 0.6845], ["C", "1a", 0.6523, 0.9716, 0.1084], ["C", "1a", 0.6797, 0.7, 0.4615], ["C", "1a", 0.7366, 0.7657, 0.0874], ["C", "1a", 0.7682, 0.3916, 0.6947], ["C", "1a", 0.7693, 0.3091, 0.4338], ["C", "1a", 0.7951, 0.978, 0.587], ["C", "1a", 0.8256, 0.8169, 0.7114], ["C", "1a", 0.8542, 0.3634, 0.571], ["C", "1a", 0.8769, 0.0551, 0.721], ["N", "1a", 0.0507, 0.7389, 0.9346], ["N", "1a", 0.1049, 0.0444, 0.2007], ["N", "1a", 0.1256, 0.6479, 0.9102], ["N", "1a", 0.2019, 0.5584, 0.881], ["N", "1a", 0.2177, 0.0978, 0.9323], ["N", "1a", 0.2364, 0.1769, 0.4219], ["N", "1a", 0.418, 0.258, 0.861], ["N", "1a", 0.5785, 0.7406, 0.1434], ["N", "1a", 0.7685, 0.8336, 0.5854], ["N", "1a", 0.7799, 0.9008, 0.0672], ["N", "1a", 0.8092, 0.4496, 0.1196], ["N", "1a", 0.8752, 0.35, 0.0873], ["N", "1a", 0.892, 0.9538, 0.7951], ["N", "1a", 0.9448, 0.259, 0.0621], ["H", "1a", 0.031, 0.6196, 0.431], ["H", "1a", 0.0871, 0.8363, 0.2468], ["H", "1a", 0.1622, 0.568, 0.2176], ["H", "1a", 0.1793, 0.2712, 0.2679], ["H", "1a", 0.187, 0.7145, 0.6504], ["H", "1a", 0.2114, 0.3078, 0.9191], ["H", "1a", 0.2236, 0.9752, 0.4845], ["H", "1a", 0.2777, 0.2855, 0.6281], ["H", "1a", 0.3064, 0.3932, 0.523], ["H", "1a", 0.3432, 0.9372, 0.9041], ["H", "1a", 0.4001, 0.5416, 0.0928], ["H", "1a", 0.4263, 0.8826, 0.181], ["H", "1a", 0.4419, 0.463, 0.8253], ["H", "1a", 0.4609, 0.747, 0.6642], ["H", "1a", 0.5298, 0.2423, 0.3326], ["H", "1a", 0.5572, 0.5354, 0.1825], ["H", "1a", 0.5695, 0.1075, 0.8213], ["H", "1a", 0.6011, 0.451, 0.907], ["H", "1a", 0.6516, 0.0702, 0.107], ["H", "1a", 0.7003, 0.6074, 0.4767], ["H", "1a", 0.7247, 0.7141, 0.3707], ["H", "1a", 0.7653, 0.0187, 0.5138], ["H", "1a", 0.8002, 0.6955, 0.068], ["H", "1a", 0.8193, 0.7252, 0.7349], ["H", "1a", 0.8265, 0.291, 0.3503], ["H", "1a", 0.8268, 0.4271, 0.7861], ["H", "1a", 0.9156, 0.1604, 0.7551], ["H", "1a", 0.9696, 0.381, 0.5801]]}}, "values": {"formation_energy_eV_per_atom": 0.044, "energy_above_hull_meV_per_atom": 245, "cohesive_energy_eV_per_atom": 4.92, "band_gap_eV": 1.58, "gap_is_direct": true, "least_direct_gap_eV": 1.58, "density_g_per_cm3": 1.57, "volume_Å3_per_atom": 9.3, "magnetic_order": "ferromagnetic", "kind_of_order_is_decided_in_this_method": false, "net_moment_μB_per_formula_unit": 1.0, "covalent_groups_of_non_metals_per_formula_unit": {"C14H14N4": 2, "N3": 2}, "dimensions_of_bonding": 1, "is_polar": false, "nearest_neighbours_Å": {"C–H": 1.08, "N–N": 1.18, "C–N": 1.32, "C–C": 1.37, "Cu–N": 1.99}, "neighbours": {"Cu": "6 N (2 at 1.99, 2 at 2.00 and 2 at 2.48 Å) [CuN₆ octahedron, uneven bonds, angles 86 to 94°]", "C1, C4, C9 and C14": "1 H at 1.08 Å, 1 C at 1.37 Å and 1 N at 1.37 Å (C–C–N 106 to 109°)", "C2, C5, C6 and C11": "1 H at 1.08 to 1.09 Å and 2 C at 1.39 Å (C–C–C 120 to 121°)", "C3 and C7": "1 H at 1.08 Å and 2 N at 1.32 to 1.35 Å (N–C–N 110°)", "C8 and C12": "2 H at 1.09 Å (106 to 109° apart), 1 N at 1.45 to 1.47 Å and 1 C at 1.50 to 1.51 Å (N–C–C 112 to 113°)", "C10 and C13": "3 C at 1.39 to 1.51 Å", "N1": "1 N at 1.18 Å and 1 Cu at 2.48 Å (N–N–Cu 157°)", "N2 and N5": "2 C at 1.32 to 1.37 Å (107° apart) and 1 Cu at 1.99 to 2.00 Å", "N3": "2 N at 1.18 Å (179° apart)", "N4": "1 N at 1.18 Å", "N6 and N7": "3 C at 1.35 to 1.47 Å", "H1, H2, H3, H4, H5, H6, H7, H8, H9, H10, H11, H12, H13 and H14": "1 C at 1.08 to 1.09 Å"}, "lowest_mixture_of_other_formulas": [{"formula": "NH3", "space_group": "P2_13", "share_of_atoms": 0.394, "formation_energy_eV_per_atom": -0.365, "structure_is_from": "the Materials Project"}, {"formula": "C", "share_of_atoms": 0.345}, {"formula": "C3H6N6", "space_group": "P2_1/c", "share_of_atoms": 0.246, "formation_energy_eV_per_atom": -0.23}, {"formula": "Cu", "share_of_atoms": 0.014}], "energy_above_that_mixture_meV_per_atom": 245}, "measured": ["The calculation began from the structure of COD 4511050 (Hu et al., Crystal Growth & Design, 2009, doi:10.1021/cg900547b)."], "notes_on_the_results": {"notes": ["DFT reaches this structure both by itself and after a learned potential has taken the relaxation's first steps. No distortion of lower symmetry was looked for, except any that an order of spins or orbitals brings, so the crystal may be unstable against one.", "The crystal's relaxation began in space group P1 with 71 atoms in the primitive cell, and ended within 0.03 Å of the higher symmetry of space group P-1.", "The strongest bonds, judged by their lengths, form chains, and the shortest contact between those is H–H at 2.25 Å. Between atoms other than H it is C–N at 3.20 Å.", "The magnetic order is undecided, since the lowest states are too close to rank with confidence. The spins lie 8.2 Å or more apart and hardly couple, so they would be paramagnetic at all but the lowest temperatures.", "The band gap is direct, at the zone-boundary point k = (0.5, 0, 0). Both edges of the gap belong to the minority spin. The valence bands are as high at the zone-boundary point k = (0.5, 0, −0.5), to within 0.01 eV. Here k is in the reciprocal axes of the conventional cell."]}, "run_times": {"relaxation_and_ground_state": ["The learned potential PET-MAD, first guess at the structure, which DFT may not use (71 atoms): 48 s on 4 vCPUs (Intel Xeon).", "r²SCAN+rVV10 single point, 17 runs: from 17 s (71 atoms, 18 k-points, light settings) to 89 s (142 atoms, 12 k-points, spin-polarised, light settings) on 16 vCPUs, summing to 11 min.", "r²SCAN+rVV10 relaxation, 5 runs (spin-polarised): from 89 s (71 atoms, 12 k-points, 14 steps) to 5.2 min (142 atoms, 12 k-points, 15 steps) on 16 vCPUs (AMD EPYC), summing to 15 min.", "r²SCAN+rVV10 single point with band energies, 2 runs (71 atoms, 64 k-points, spin-polarised): 2.6 min (bands at 32 k-points) and 3.3 min (bands at 76 k-points) on 16 vCPUs (AMD EPYC).", "Together these used 8.5 vCPU-hours."]}}